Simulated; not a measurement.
{"formula": "Tl2UTe2O8", "space_group": "P-1", "property": "relaxed structure and formation energy", "method": {"name": "r²SCAN", "program": "dft", "known_error": "On compounds of Pa to Cm in our tests, with or without rVV10, it missed over 50 measured formation enthalpies by 0.07 to 0.08 eV per atom and 147 volumes by 2.2% on average."}, "notes": ["The values with spin–orbit coupling rest on a further run, with no atom moved. All the others leave it out. With Pa to Cm we haven't tested the coupling's effect on the formation energy against measurement, and it can differ much between functionals and between programs.", "The hull is built from a list of measured and predicted phases of these elements, in the same method. Most of those were relaxed by a learned potential and then loosely by DFT, which in a few left the potential's cell as it was.", "In our tests the cohesive energies of Th to Cm missed by up to 1 eV per atom.", "Without spin–orbit coupling, which lowers free atoms of Tl, Pb, Bi and Po, the cohesive energy is too high.", "A label such as Tl1 counts that element's sites, in the structure's order.", "The formation energy is relative to hcp Tl, α-U, trigonal Te and O₂ molecules.", "Uranium has no stable isotope, so this crystal is radioactive.", "Where empty 5f levels set the gap, that in r²SCAN can be far narrower than a hybrid functional's, and we haven't tested it against measurement.", "With spin–orbit coupling a gap in r²SCAN is usually too narrow, so it needn't be nearer the real one than the gap without."], "structure": {"cell": {"a": 7.519, "b": 8.006, "c": 9.091, "alpha": 92.62, "beta": 108.17, "gamma": 108.26}, "sites": [["Tl", "2i", 0.0343, 0.413, 0.182], ["Tl", "2i", 0.2891, 0.4329, 0.5954], ["U", "2i", 0.1138, 0.9383, 0.2136], ["Te", "2i", 0.3344, 0.9063, 0.6327], ["Te", "2i", 0.3934, 0.287, 0.9832], ["O", "2i", 0.0113, 0.0821, 0.2983], ["O", "2i", 0.1643, 0.7885, 0.4316], ["O", "2i", 0.1718, 0.1404, 0.0461], ["O", "2i", 0.1811, 0.2997, 0.8098], ["O", "2i", 0.2184, 0.8016, 0.1247], ["O", "2i", 0.284, 0.7128, 0.7385], ["O", "2i", 0.4223, 0.1094, 0.377], ["O", "2i", 0.4279, 0.493, 0.1145]], "relaxed_in": "r²SCAN", "before_relaxation": {"source": "a measured one from the Crystallography Open Database", "space_group": "P-1", "cell": {"a": 7.405, "b": 7.927, "c": 8.944, "alpha": 94.12, "beta": 107.44, "gamma": 107.18}, "sites": [["Tl", "2i", 0.0353, 0.4268, 0.1908], ["Tl", "2i", 0.2984, 0.4235, 0.5925], ["U", "2i", 0.1114, 0.9387, 0.2133], ["Te", "2i", 0.3388, 0.9034, 0.6319], ["Te", "2i", 0.3938, 0.286, 0.9847], ["O", "2i", 0.0072, 0.0826, 0.3035], ["O", "2i", 0.1651, 0.7841, 0.4295], ["O", "2i", 0.1705, 0.1395, 0.0471], ["O", "2i", 0.1824, 0.297, 0.8087], ["O", "2i", 0.2212, 0.8027, 0.1225], ["O", "2i", 0.2935, 0.7121, 0.741], ["O", "2i", 0.4169, 0.1133, 0.3831], ["O", "2i", 0.4237, 0.4951, 0.1161]]}}, "values": {"formation_energy_eV_per_atom": -1.748, "energy_above_hull_meV_per_atom": 0, "cohesive_energy_eV_per_atom": 4.59, "band_gap_eV": 1.98, "gap_is_direct": false, "least_direct_gap_eV": 1.99, "density_g_per_cm3": 7.02, "volume_Å3_per_atom": 18.75, "magnetic_order": "none", "formation_energy_with_spin_orbit_eV_per_atom": -1.724, "band_gap_with_spin_orbit_eV": 1.84, "least_direct_gap_with_spin_orbit_eV": 1.84, "dimensions_of_bonding": 3, "is_polar": false, "nearest_neighbours_Å": {"U–O": 1.82, "Te–O": 1.86, "Tl–O": 2.5}, "neighbours": {"Tl1": "7 O at 2.63 to 3.21 Å [1 more O at 3.36 Å]", "Tl2": "3 O (1 at 2.50, 1 at 2.56 and 1 at 2.72 Å) [TlO₃, with angles of 63, 73 and 81°; 1 more O at 3.24 Å]", "U": "7 O (2 at 1.82 to 1.83 and 5 at 2.27 to 2.54 Å, the nearest two 178° apart) [distorted UO₇ pentagonal bipyramid]", "Te1": "3 O (1 at 1.86, 1 at 1.87 and 1 at 1.90 Å) [TeO₃ trigonal pyramid]", "Te2": "4 O (3 at 1.89 to 1.98 and 1 at 2.26 Å)", "O1": "1 U at 1.83 Å and 1 Tl at 2.87 Å", "O2 and O7": "1 Te at 1.87 to 1.90 Å and 1 U at 2.27 to 2.35 Å", "O3": "1 Te at 1.98 Å, 2 U at 2.31 and 2.54 Å and 1 Tl at 3.05 Å", "O4": "1 Te at 1.90 Å, 1 U at 2.37 Å and 1 Tl at 2.50 Å", "O5": "1 U at 1.82 Å and 2 Tl at 2.92 and 3.13 Å", "O6": "1 Te at 1.86 Å and 2 Tl at 2.56 and 2.63 Å", "O8": "2 Te at 1.89 and 2.26 Å (102° apart) and 2 Tl at 2.72 and 3.09 Å"}, "shortest_distances_of_other_pairs_Å": {"Tl–Tl": 3.6}, "lowest_mixture_of_other_formulas": [{"formula": "Tl2U3O8(TeO3)2", "space_group": "P-1", "share_of_atoms": 0.538, "formation_energy_eV_per_atom": -2.346, "structure_is_by_analogy": true}, {"formula": "Tl2Te2O5", "space_group": "P2_1/c", "share_of_atoms": 0.462, "formation_energy_eV_per_atom": -1.035, "structure_is_from": "the Materials Project"}], "energy_above_that_mixture_meV_per_atom": -7}, "measured": ["Measured at an unlisted temperature: a = 7.405 Å, b = 7.927 Å, c = 8.944 Å, α = 94.12°, β = 107.44° and γ = 107.18° (Angew. Chem. Int. ed. 41, 3426, 2002; COD 1534526). The relaxed volume is 3.5% larger. In the measured cell, the relaxed fractional coordinates put every atom within 0.13 Å of its measured place.", "Measured: volume 18.12 Å³/atom (diffraction)."], "notes_on_the_results": {"notes": ["DFT reaches this structure both by itself and after a learned potential has taken the relaxation's first steps. No distortion of lower symmetry was looked for, except any that an order of spins or orbitals brings, so the crystal may be unstable against one.", "Through its 7 O, Tl1 shares edges with 2 Tl, 3 U and 1 Te, and corners with 1 Tl and 3 Te. Through its 3 O, Tl2 shares edges with 1 Tl and 1 Te, and corners with 1 Tl (Tl–O–Tl 104°), 1 U and 2 Te. Through its 7 O, U shares edges with 3 Tl, 1 U and 1 Te, and corners with 1 Tl and 3 Te. Through its 3 O, Te1 shares corners with 2 Tl and 2 U. Through its 4 O, Te2 shares edges with 2 Tl, 1 U and 1 Te, and corners with 3 Tl and 1 U.", "Another structure of this formula, a measured one (COD 4318734) in space group P2_1/c, lies 2 meV per atom above the crystal, which counts as a tie, and its volume is about 2% smaller.", "No moments survive from a start with parallel spins.", "The band gap is indirect, from a point near k = (0.37, −0.07, 0.06) to the zone-boundary point k = (0, 0.5, 0). The least direct gap lies at a point near k = (0.3, −0.07, 0.06). Here k is in the reciprocal axes of the conventional cell."]}, "run_times": {"relaxation_and_ground_state": ["The learned potential PET-OMat, first guess at the structure, which DFT may not use (26 atoms): 13 s on 4 vCPUs (AMD EPYC).", "r²SCAN single point, 2 runs (26 atoms, spin-polarised): 40 s (3×3×3 k-mesh) and 41 s (18 k-points) on 16 vCPUs (AMD EPYC).", "r²SCAN single point (26 atoms, 12 k-points): 20 s on 4 vCPUs (AMD EPYC).", "r²SCAN relaxation, 4 runs (26 atoms): from 41 s (12 k-points, 5 steps) to 2.7 min (18 k-points, 17 steps) on 16 vCPUs (AMD EPYC), summing to 5.4 min.", "r²SCAN single point with band energies, 3 runs (26 atoms, 3×3×3 k-mesh): from 19 s (bands at 30 k-points) to 36 s (bands at 106 k-points) on 16 vCPUs (AMD EPYC), summing to 77 s.", "r²SCAN+SOC single point with band energies, 2 runs (26 atoms, 12 k-points): 2.1 min (bands at 14 k-points) and 51 min (with a search for the band edges over many further k-points) on 16 vCPUs (AMD EPYC).", "Together these used 16 vCPU-hours."]}}